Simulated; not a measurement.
{"formula": "MnCr3P6Te2O24", "space_group": "P1", "property": "band gap", "method": {"name": "HSE06, without phonons or spin–orbit coupling, but for the values that name the coupling", "program": "dft", "known_error": "In our tests on 44 magnetic insulators of 3d metals, HSE06 missed the measured gap, mostly an edge of absorption, by 0.7 eV on average, and was usually too wide."}, "notes": ["Those differ slightly, which adds to the error of any difference between the runs, and can by itself fail a check.", "That is with the moments along c, and is only an estimate, since a magnet's band edges may be other states in the two methods.", "Coordinates of k are in the reciprocal axes of the conventional cell.", "The remaining notes are on the crystal's structure and ground state.", "r²SCAN+U can choose the wrong magnetic order, or give one to a crystal that really has none."], "caution": "The crystal's structure or ground state is in some doubt; see the notes after the results.", "structure": {"cell": {"a": 8.463, "b": 8.497, "c": 8.674, "alpha": 61.34, "beta": 61.86, "gamma": 60.42}, "sites": [["Mn", "1a", 0, 0, 0], ["Cr", "1a", 0.2022, 0.1815, 0.4405], ["Cr", "1a", 0.4971, 0.4735, 0.5397], ["Cr", "1a", 0.7137, 0.6796, 0.9189], ["P", "1a", 0.1033, 0.7712, 0.7533], ["P", "1a", 0.3056, 0.5738, 0.25], ["P", "1a", 0.4091, 0.0682, 0.7367], ["P", "1a", 0.5849, 0.8713, 0.2386], ["P", "1a", 0.8086, 0.3757, 0.7366], ["P", "1a", 0.8716, 0.2917, 0.2515], ["Te", "1a", 0.345, 0.3372, 0.9645], ["Te", "1a", 0.8686, 0.846, 0.4333], ["O", "1a", 0.012, 0.3276, 0.6037], ["O", "1a", 0.0223, 0.2835, 0.305], ["O", "1a", 0.0532, 0.7726, 0.943], ["O", "1a", 0.0958, 0.7381, 0.2473], ["O", "1a", 0.1449, 0.9416, 0.592], ["O", "1a", 0.2564, 0.0166, 0.9102], ["O", "1a", 0.291, 0.4034, 0.2423], ["O", "1a", 0.3012, 0.5876, 0.7427], ["O", "1a", 0.3052, 0.5462, 0.4357], ["O", "1a", 0.3901, 0.112, 0.5539], ["O", "1a", 0.4053, 0.0548, 0.2394], ["O", "1a", 0.4071, 0.257, 0.7425], ["O", "1a", 0.4595, 0.6378, 0.0833], ["O", "1a", 0.5541, 0.703, 0.4058], ["O", "1a", 0.6103, 0.9228, 0.7364], ["O", "1a", 0.6646, 0.8416, 0.0554], ["O", "1a", 0.6681, 0.3715, 0.6752], ["O", "1a", 0.6746, 0.3157, 0.3906], ["O", "1a", 0.74, 0.9145, 0.2589], ["O", "1a", 0.7484, 0.5814, 0.7342], ["O", "1a", 0.7898, 0.2378, 0.9316], ["O", "1a", 0.8713, 0.4327, 0.0599], ["O", "1a", 0.9364, 0.0771, 0.2498], ["O", "1a", 0.9596, 0.725, 0.7359]], "relaxed_in": "r²SCAN+U (U = 1.7 eV on Mn and 1 eV on Cr)", "starting_structure": "a calculated one from the Materials Project"}, "values": {"band_gap_eV": 1.66, "gap_type": "direct", "valence_top_at": "zone-boundary point k = (0.5, 0, 0)", "conduction_bottom_at": "zone-boundary point k = (0.5, 0, 0)", "least_direct_gap_eV": 1.66, "band_gap_with_spin_orbit_eV": 1.54, "sizes_of_the_largest_moments_within_atomic_spheres_μB": {"Mn": 4.04, "Cr": 2.48, "Te": 0.19}}, "ground_state": {"method": "r²SCAN+U", "program": "dft", "energy_above_hull_meV_per_atom": 95, "band_gap_eV": 0.89, "band_gap_with_spin_orbit_eV": 0.77, "magnetic_order": "ferrimagnetic", "kind_of_order_is_decided_in_this_method": false}, "notes_on_the_results": {"notes": ["Both edges belong to the majority spin.", "The gap with spin–orbit coupling is HSE06's, less the 0.12 eV that the coupling takes from the gap in r²SCAN+U on this structure.", "The remaining notes are on the crystal's structure and ground state.", "The crystal's relaxation began in space group R3 with 36 atoms in the primitive cell, and didn't keep that symmetry.", "The magnetic order is undecided, since the orders that were compared may have ended in different structures or states.", "The ground state's band edges weren't searched for again with spin–orbit coupling, so its gap with that may be too wide."]}, "run_times": {"this_property": ["HSE06 single point with band energies (36 atoms, 3×3×3 k-mesh, bands at 8 k-points, spin-polarised): 6.0 min on 32 vCPUs (Intel Xeon).", "PBEsol+U single point (36 atoms, 8 k-points, spin-polarised): 56 s on 4 vCPUs (Intel Xeon).", "PBEsol+U single point (36 atoms, 8 k-points, spin-polarised): 18 s on 16 vCPUs (Intel Xeon).", "HSE06 single point with band energies, 2 runs (36 atoms, 3×3×3 k-mesh, bands at 8 k-points, spin-polarised): 15 to 19 min each on 32 vCPUs (Intel Xeon).", "PBEsol+U search for the lowest filling of the orbitals (36 atoms, 8 k-points, spin-polarised, light settings): 75 s on 4 vCPUs (Intel Xeon).", "Together these used 22 vCPU-hours."]}}